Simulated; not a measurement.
{"formula": "KNa4FeO4", "space_group": "Pbca", "property": "relaxed structure and formation energy", "method": {"name": "r²SCAN+U (U = 2.5 eV on Fe)", "program": "dft", "known_error": "On oxides and halides with a U in our tests, it missed measured formation enthalpies by 0.03 eV per atom and volumes by 1% on average. Its competing phases and elements may have used any of our builds. Put on one zero, their energies agreed within 0.13 meV per atom in nine of ten, but about one magnetic run in fifty ended in another state."}, "notes": ["A learned potential took the relaxation's first steps, and DFT finished it. No distortion of lower symmetry was looked for, except any that an order of spins or orbitals brings, so the crystal may be unstable against one.", "The hull is built from a list of measured and predicted phases of these elements, in the same method. Most of those were relaxed by a learned potential and then loosely by DFT, which in a few left the potential's cell as it was.", "The energies of the metals with a U, and of O₂, F₂ and Cl₂, each have a shift that is fitted to measured formation enthalpies.", "A label such as Na1 counts that element's sites, in the structure's order.", "The formation energy is relative to bcc K, bcc Na, Fe's fitted energy and O₂'s fitted energy.", "Our list of phases has no other structure of this formula, so none was compared.", "In our tests on oxides, the gap in r²SCAN with a U missed measured ones by 0.5 eV on average, and was about as often too wide as too narrow.", "r²SCAN+U can choose the wrong magnetic order, or give one to a crystal that really has none."], "structure": {"cell": {"a": 5.963, "b": 18.743, "c": 10.49}, "sites": [["K", "8c", 0.0934, 0.0032, 0.1558], ["Na", "8c", 0.0672, 0.7478, 0.0746], ["Na", "8c", 0.0776, 0.6772, 0.3253], ["Na", "8c", 0.0943, 0.0671, 0.4434], ["Na", "8c", 0.1058, 0.1452, 0.6955], ["Fe", "8c", 0.1996, 0.1284, 0.9621], ["O", "8c", 0.1171, 0.6262, 0.5378], ["O", "8c", 0.1638, 0.5484, 0.8849], ["O", "8c", 0.2024, 0.6359, 0.1345], ["O", "8c", 0.2089, 0.7106, 0.8693]], "relaxed_in": "r²SCAN+U (U = 2.5 eV on Fe)", "before_relaxation": {"source": "a calculated one from the Materials Project", "space_group": "Pbca", "cell": {"a": 5.947, "b": 18.685, "c": 10.437}, "sites": [["K", "8c", 0.0902, 0.0039, 0.1554], ["Na", "8c", 0.0749, 0.7485, 0.0757], ["Na", "8c", 0.081, 0.677, 0.3258], ["Na", "8c", 0.0909, 0.0671, 0.4437], ["Na", "8c", 0.0987, 0.1436, 0.6971], ["Fe", "8c", 0.1965, 0.1285, 0.9624], ["O", "8c", 0.1202, 0.6258, 0.5388], ["O", "8c", 0.1653, 0.5486, 0.885], ["O", "8c", 0.2058, 0.6358, 0.1352], ["O", "8c", 0.2131, 0.7108, 0.8693]]}}, "values": {"formation_energy_eV_per_atom": -1.617, "energy_above_hull_meV_per_atom": 0, "band_gap_eV": 2.69, "gap_is_direct": true, "least_direct_gap_eV": 2.69, "density_g_per_cm3": 2.84, "volume_Å3_per_atom": 14.66, "magnetic_order": "antiferromagnetic", "kind_of_order_is_decided_in_this_method": true, "net_moment_μB_per_formula_unit": 0.0, "dimensions_of_bonding": 3, "is_polar": false, "nearest_neighbours_Å": {"Fe–O": 1.89, "Na–O": 2.27, "K–O": 2.62}, "neighbours": {"K": "4 O at 2.62 to 2.78 Å [KO₄, with angles of 71 to 138°; 2 more O at 3.30 to 3.32 Å]", "Na1": "4 O at 2.33 to 2.42 Å [NaO₄, with angles of 80 to 152°]", "Na2": "4 O at 2.27 to 2.44 Å [NaO₄, with angles of 79 to 130°]", "Na3": "4 O at 2.27 to 2.39 Å [NaO₄, with angles of 82 to 124°]", "Na4": "5 O (4 at 2.34 to 2.57 and 1 at 3.02 Å), 2 Fe at 2.87 and 2.95 Å and 2 Na at 3.02 and 3.07 Å [1 more O at 3.12 Å]", "Fe": "4 O (2 at 1.89, 1 at 1.90 and 1 at 1.91 Å) [FeO₄ tetrahedron, angles 107 to 114°]", "O1 and O3": "1 Fe at 1.89 to 1.91 Å, 4 Na at 2.27 to 2.44 Å and 1 K at 2.73 to 2.78 Å", "O2": "1 Fe at 1.89 Å, 4 Na (3 at 2.29 to 2.57 and 1 at 3.02 Å) and 2 K at 2.62 and 2.77 Å", "O4": "1 Fe at 1.90 Å and 5 Na at 2.29 to 2.46 Å"}, "shortest_distances_of_other_pairs_Å": {"Na–Fe": 2.8, "Na–Na": 2.94, "K–Fe": 3.17, "K–Na": 3.19, "K–K": 3.45}, "lowest_mixture_of_other_formulas": [{"formula": "KNa2FeO3", "space_group": "Pnma", "share_of_atoms": 0.7, "formation_energy_eV_per_atom": -1.699, "structure_is_from": "the Materials Project"}, {"formula": "Na2O", "space_group": "Fm-3m", "share_of_atoms": 0.3, "formation_energy_eV_per_atom": -1.406, "structure_is_from": "the Materials Project"}], "energy_above_that_mixture_meV_per_atom": -6}, "notes_on_the_results": {"notes": ["Through its 4 to 5 O, each Na shares edges with 1 to 3 Na and 1 to 2 Fe, and corners with 8 to 12 Na (Na–O–Na 80 to 167°) and 0 to 2 Fe. Through its 4 O, Fe shares edges with 6 Na, and corners with 5 Na. That count leaves out K.", "The relaxed crystal is itself among the listed phases, one from the Materials Project, and the Materials Project or the COD lists a sample in its space group.", "Occupations of the d shells' natural orbitals, out of 1 for each spin, with U = 2.5 eV on Fe: Fe, majority 1.00 × 2, 0.99 × 3 and minority 0.24, 0.23 × 2, 0.14 × 2.", "The band gap is direct, at Γ. The valence bands are as high at the zone-boundary point k = (0, 0, 0.5), to within 0.01 eV. Here k is in the reciprocal axes of the conventional cell."]}, "run_times": {"relaxation_and_ground_state": ["The learned potential PET-OMat, first guess at the structure, which DFT may not use (80 atoms): 23 s on 4 vCPUs (AMD EPYC).", "r²SCAN+U single point, 36 runs: from 17 s (80 atoms, 8 k-points, spin-polarised, light settings) to 2.4 min (80 atoms, 36 k-points, spin-polarised) on 16 vCPUs, summing to 25 min.", "r²SCAN+U relaxation (80 atoms, 8 k-points, spin-polarised, 6 steps): 46 s on 16 vCPUs (AMD EPYC).", "r²SCAN+U single point with band energies, 2 runs (80 atoms, 36 k-points, spin-polarised): 3.1 min (bands at 19 k-points) and 3.9 min (bands at 40 k-points) on 16 vCPUs (AMD EPYC).", "Together these used 8.8 vCPU-hours."]}}